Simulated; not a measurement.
{"formula": "LuPt2Cu3", "space_group": "R3m", "property": "optical response and colour of a metal", "method": {"name": "r²SCAN", "program": "dft", "known_error": "In our tests on 21 metals, its reflectance near 633 nm missed the measured one by 4 percentage points in the median, but by 19 to 28 in copper, TiN and AuAl₂, and in an earlier test by 38 in VN."}, "notes": ["The spectrum is that of independent particles, without local fields or spin–orbit coupling. The free electrons' damping isn't calculated, but taken as 0.1 eV. The transitions between bands are smeared by 0.1 eV, and their lifetimes, which would smooth peaks and dips, are left out.", "A reflectance is a flat surface's at normal incidence, and the colour is that of its mirror reflection in daylight. They and ε are means over polarisations. The film is free-standing and has that mean ε, and the sunlight is AM1.5G. The sphere is far smaller than the wavelength, and a value for a range is a mean over photon energy.", "r²SCAN puts the filled d bands of Cu too high, so any transitions from them begin too low, in a true metal by some tenths of an eV.", "The lowest plasmon is taken as the first energy at which ε₁ rises through zero with an ε₂ under 2, or under 5 if that zero is sharp."], "structure": {"cell": {"a": 4.917, "c": 12.764}, "sites": [["Lu", "3a", 0, 0, 0], ["Pt", "3a", 0, 0, 0.2286], ["Pt", "3a", 0, 0, 0.6311], ["Cu", "9b", 0.1662, 0.8338, 0.4644]], "relaxed_in": "r²SCAN", "starting_structure": "a calculated one, made by putting other elements into a structure from the Materials Project or the Crystallography Open Database and relaxing it with the learned potential PET-OMat"}, "values": {"unscreened_plasma_energy_of_free_electrons_eV": 4.14, "least_unscreened_plasma_energy_over_polarisations_eV": 3.99, "polarisation_of_plasmon_and_onset": "none, as they are those of the mean ε", "lowest_plasmon_eV": null, "interband_onset_eV": null, "reflectance_percent": {"450 nm": 53, "550 nm": 64, "633 nm": 61, "650 nm": 61}, "permittivity_at_633_nm": {"ε1": -5.3, "ε2": 24}, "interband_ε2": {"0.5 eV": 22, "0.75 eV": 65, "1 eV": 54, "1.25 eV": 43, "1.5 eV": 34, "2 eV": 24, "3 eV": 10, "5 eV": 9.1}, "plasmonic_quality_−ε1/ε2_at_633_nm": 0.22, "colour_CIELAB": {"L*": 83, "a*": -4, "b*": 8, "C*": 9}, "sunlight_absorbed_by_an_opaque_piece_percent": 37, "daylight_through_a_10_nm_film_percent": 22, "width_of_hyperbolic_range_eV": 0.0, "absorption_of_a_small_sphere_in_water_um2_per_um3": {"400 to 700 nm": 18, "700 to 1350 nm": 3.8}, "mean_interband_ε2_from_800_to_2500_nm": 47}, "ground_state": {"method": "r²SCAN", "program": "dft", "energy_above_hull_meV_per_atom": 33, "magnetic_order": "none"}, "notes_on_the_results": {"notes": ["The free electrons' plasma energy is 4.14 eV (4.2 across c and 4.0 along c). The mean ε₁ first rises through zero at 0.49 eV, but with an ε₂ of 35 that is too damped to count as a plasmon. The mean ε has no plasmon up to 24 eV.", "Up to 8 eV, the mean ε₂ of the transitions between bands has local peaks of 68 at 0.8 eV and 9.1 at 5.0 eV. It is already over 1 at 0.3 eV, the lowest energy that is looked at, so no onset is given.", "At 633 nm, by axis, ε is −8.0 + 24i across c and 0.11 + 23i along c. Depending on the polarisation, it reflects 63% across c and 56% along c, a contrast of 7 points.", "The absorption of a small sphere of it in water has no strong, clear peak between 0.5 and 5 eV, but rises to 50 μm² per μm³ by 5 eV. The sphere's plasmon needs ε₁ near −3.5 and a small ε₂.", "From 0.86 eV to 1.27 eV, ε₁ is negative for one polarisation and positive for another, and that is the widest of several such stretches. But to count as hyperbolic it has to be larger in size than ε₂ in both, and no such range is 0.05 eV wide. Within that stretch it comes nearest at 1.06 eV, where ε is −15 + 50i across c and 16 + 53i along c."]}, "run_times": {"this_property": ["r²SCAN single point with independent-particle optics (6 atoms, 9×9×9 k-mesh, 103 bands, k·p interpolation between the k-points): 95 s on 4 vCPUs (Intel Xeon)."]}}